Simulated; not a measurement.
{"formula": "Ca3Pt8Ga", "space_group": "R3m", "property": "Bader charges", "method": {"name": "r²SCAN, with Bader's analysis of the density", "program": "our DFT code", "known_error": "In our tests on over 100 crystals, our DFT code's and VASP's mean charges of an element differed by 0.01 e in the median, and by about 0.3 e at most, in perchlorates, where our DFT code's match a calculation with all the electrons."}, "notes": ["Sites are numbered by element in the order of the structure's list, and are given only where an element's atoms differ by 0.05 e or more.", "A Bader charge is not an oxidation state: in a salt it's usually smaller, and in an alloy it also counts how the atoms share the space.", "Our own script averages the atoms' charges, and gives any maximum of the density on a bond between two like atoms of a non-metal or metalloid to those atoms.", "Electrons between the atoms, as in an electride, count as an atom's unless the density has a maximum there.", "The values leave out spin–orbit coupling."], "values": {"mean_charges_e": {"Ca": 1.43, "Pt": -0.6, "Ga": 0.49}, "charges_of_unlike_sites_e": {"Pt1": -0.52, "Pt2": -0.64, "Pt3": -0.64, "Pt4": -0.57}, "mean_basin_volumes_Å3": {"Ca": 12.6, "Pt": 20.8, "Ga": 16.9}}, "structure": {"cell": {"a": 5.396, "c": 26.3}, "sites": [["Ca", "3a", 0, 0, 0], ["Ca", "3a", 0, 0, 0.1299], ["Ca", "3a", 0, 0, 0.5158], ["Pt", "3a", 0, 0, 0.3155], ["Pt", "3a", 0, 0, 0.8168], ["Pt", "9b", 0.1663, 0.8337, 0.4], ["Pt", "9b", 0.1665, 0.8335, 0.9001], ["Ga", "3a", 0, 0, 0.6502]], "relaxed_in": "r²SCAN", "starting_structure": "a calculated one from the Alexandria database"}, "ground_state": {"method": "r²SCAN", "program": "our DFT code", "energy_above_hull_meV_per_atom": 64, "magnetic_order": "none"}, "run_times": {"this_property": ["Our DFT code, r²SCAN single point with Bader charges (12 atoms, 500 k-points): 1.9 min on 4 vCPUs (Intel Xeon)."]}}